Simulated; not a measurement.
{"formula": "Sr5Si3", "space_group": "I4/mcm", "property": "relaxed structure and formation energy", "method": {"name": "r²SCAN", "program": "dft", "known_error": "On alloys and other crystals with few anions or none in our tests, it missed measured formation enthalpies by 0.05 eV per atom and volumes by 1.5% on average."}, "notes": ["A learned potential took the relaxation's first steps, and DFT finished it. No distortion of lower symmetry was looked for, except any that an order of spins or orbitals brings, so the crystal may be unstable against one.", "The hull is built from a list of measured and predicted phases of these elements, in the same method. Most of those were relaxed by a learned potential and then loosely by DFT, which in a few left the potential's cell as it was.", "The states at the Fermi level are averaged over about 0.1 eV.", "A label such as Sr1 counts that element's sites, in the structure's order.", "The formation energy is relative to fcc Sr (ferromagnetic in r²SCAN, unlike the real metal; the moments lower it by about 8 meV per atom) and diamond Si.", "The relaxed crystal is itself among the listed phases, one from the Materials Project."], "structure": {"cell": {"a": 8.094, "c": 15.784}, "sites": [["Sr", "4c", 0, 0, 0], ["Sr", "16l", 0.1809, 0.6809, 0.1399], ["Si", "4a", 0, 0, 0.25], ["Si", "8h", 0.3927, 0.8927, 0]], "relaxed_in": "r²SCAN", "before_relaxation": {"source": "a measured one from the Crystallography Open Database", "space_group": "I4/mcm", "cell": {"a": 8.089, "c": 15.733}, "sites": [["Sr", "4c", 0, 0, 0], ["Sr", "16l", 0.1781, 0.6781, 0.1416], ["Si", "4a", 0, 0, 0.25], ["Si", "8h", 0.3919, 0.8919, 0]]}}, "values": {"formation_energy_eV_per_atom": -0.482, "energy_above_hull_meV_per_atom": 2, "cohesive_energy_eV_per_atom": 3.35, "band_gap_eV": 0.0, "states_at_fermi_level_per_eV_per_atom": 0.3, "unenhanced_sommerfeld_coefficient_mJ_per_K2_per_mol_of_atoms": 0.7, "density_g_per_cm3": 3.36, "volume_Å3_per_atom": 32.31, "magnetic_order": "none", "dimensions_of_bonding": 3, "is_polar": false, "nearest_neighbours_Å": {"Si–Si": 2.46, "Sr–Si": 3.27}, "neighbours": {"Sr1": "6 Si (4 at 3.29 and 2 at 3.95 Å) and 8 Sr at 3.70 Å", "Sr2": "5 Si (2 at 3.27, 1 at 3.28 and 2 at 3.44 Å) and 8 Sr at 3.70 to 4.20 Å", "Si1": "10 Sr (8 at 3.44 and 2 at 3.95 Å)", "Si2": "1 Si at 2.46 Å and 8 Sr (4 at 3.27, 2 at 3.28 and 2 at 3.29 Å)"}, "lowest_mixture_of_other_formulas": [{"formula": "Sr2Si", "space_group": "Pnma", "share_of_atoms": 0.75, "formation_energy_eV_per_atom": -0.463, "structure_is_from": "the Materials Project"}, {"formula": "SrSi", "space_group": "Cmcm", "share_of_atoms": 0.25, "formation_energy_eV_per_atom": -0.547, "structure_is_from": "the Materials Project"}], "energy_above_that_mixture_meV_per_atom": 2}, "measured": ["Measured at 298 K: a = 8.089 Å and c = 15.733 Å (Nesper and Zürcher, Zeitschrift für Kristallographie - New Crystal Structures 214, 19, 1999; COD 8101453). The relaxed volume is 0.5% larger. In the measured cell, the relaxed fractional coordinates put every atom within 0.05 Å of its measured place.", "Measured: formation enthalpy -350 kJ/mol (powder, 298 K, Knudsen effusion mass spectrometry and weight loss).", "Measured: volume 32.17 Å³/atom (298 K, diffraction)."], "notes_on_the_results": {"notes": ["Another structure of this formula, one built by analogy with a form of Ba₅Si₃, in space group P4/ncc, lies 1 meV per atom below the crystal, which counts as a tie, and has nearly the same volume.", "No moments survive from a start with parallel spins.", "It has no gap, as the valence and conduction bands overlap, by at least 0.33 eV."]}, "run_times": {"relaxation_and_ground_state": ["r²SCAN single point, 4 runs (16 atoms): from 11 s (75 k-points, light settings) to 30 s (75 k-points, spin-polarised, light settings) on 4 vCPUs, summing to 79 s.", "r²SCAN relaxation (16 atoms, 75 k-points, 4 steps): 57 s on 4 vCPUs (Intel Xeon 6975P-C).", "r²SCAN single point with band energies, 3 runs (16 atoms, 5×5×5 k-mesh): from 26 s (bands at 11 k-points) to 34 s (bands at 61 k-points) on 4 vCPUs, summing to 91 s.", "r²SCAN single point with band energies (16 atoms, 5×5×5 k-mesh, bands at 154 k-points): 4 s on one H100 GPU.", "Together these used 15 vCPU-minutes and 4 s of an H100."]}}